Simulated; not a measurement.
{"step": "SiCl3F* → SiCl3* + F*", "face": "NbSi₂(10-12)", "about": "Part of a network of reactions for the thermal atomic layer deposition of NbSi2 on itself. The slab was cut from the crystal at rev-vdW-DF2's lattice (a = 4.810, c = 6.607 Å), and is 7.6 Å thick, with its lowest 52% of atoms held and Si outermost. In rev-vdW-DF2 it had the lowest surface energy, by only 1 to 3%, of 24 endings of 6 low-index faces that aren't polar, each in its smallest cell, at chemical potentials midway between those of the film's equilibria with its two neighbouring solids. In rev-vdW-DF2's tests of this slab with Cl, CO and an adatom, a finer k-mesh than the energies' moved an energy of adsorption by up to 0.006 eV (0.5%), a wider cell (where the site was the same) by 0.01 eV (1.0%), and more held layers by 0.03 eV (2.5%), where the percentages are of those energies' mean size.", "method": "Plane-wave PAW DFT in our DFT code. rev-vdW-DF2 made the structures and vibrations, from starts that learned potentials proposed, and r²SCAN+rVV10, optB88-vdW and RPBE are single points on those structures. optB88-vdW is close kin to rev-vdW-DF2, so their agreement shows little, and RPBE has no dispersion, so it binds large fragments too weakly. A star marks what is adsorbed. Each fragment is alone in its cell on a clean face, where a film that grows is crowded and rough. Energies are electronic, with no zero-point energy unless they say so. The slab is Nb27Si60, with its lowest 45 atoms held, in a cell of 1.53 nm² by 25 Å, with a dipole correction. Its k-mesh is 2×2 shifted for structures and 3×3 shifted for energies, which are extrapolated from a Gaussian smearing of 0.2 eV. Each energy had a search for lower electronic states. rev-vdW-DF2's also tested for a magnet, and the other methods have spin only where it found one. Wavenumbers are with the slab held still, so by the reduced mass the stretch of a bond to one of its atoms is too low, by up to about half where that atom is much the lighter. Reactants and products are each at their lowest found, and apart, from runs that aren't among those timed here. For a metal complex that any cycle doses, a whole silane, H2, O2, O3 and N2O, that is only among the forms in which it lands from the gas. Free molecules and solids were relaxed in rev-vdW-DF2 too, in cells and meshes of their own, and each method has one cutoff for them and the slab. Atoms count as bonded within 1.22 times the sum of their covalent radii plus 0.1 Å, and hollows of different stacking aren't told apart.", "search": "The learned potential PET-MAD began 18 scans and 40 guesses with the bonds half made, and refined the lowest, which it also tried at 24 other places. Another learned potential climbed from 32 copies of the lowest tops. DFT tried 2 of the lowest paths, and a lower one may exist. Moves between sites and conformers are taken to be faster than the step. One calculator jumped between all these structures, which is the likely cause of any warning on its trajectory's energy.", "known_errors": ["Against 15 barriers of small molecules on Ru, Rh, Ir and NiAl, derived from measurements (three are those of functionals that match molecular beams, one of them RPBE), the mean absolute error was 0.41 eV (46% of the mean size) in rev-vdW-DF2, 0.50 (55%) in r²SCAN+rVV10, 0.35 (39%) in optB88-vdW and 0.16 (18%) in RPBE. On average rev-vdW-DF2 put the 7 from the gas 0.56 eV (77%) too low, the 5 splittings on the surface 0.29 eV (31%) too low and the 3 recombinations 0.28 eV (22%) too high. In rev-vdW-DF2, 29 differences between them of over 0.2 eV (0.87 on average) were 58% off, and 86% had the right sign. So rev-vdW-DF2 missed our pass mark (0.2 eV and 25%, with differences under 50% off and 85% right in sign). RPBE met it. Trends between faces are barely tested. No measured case had a halogen, a precursor or a large ligand, or was on Mo or a silicide.", "A random 162 steps were searched again on PET-MAD alone, about three times as hard and from another seed. In rev-vdW-DF2 its top was over 0.1 eV lower (about 14% of a typical barrier) in 24, and that much higher in 11. Only 10 of the lower ones were converged saddles that lead to the products, and those were at most 0.5 eV lower.", "As a test of the program alone, VASP made r²SCAN+rVV10 single points on the same structures for 1099 steps of smaller fragments without spin. Its barriers differed from our DFT code's by a mean 0.004 eV (0.6% of their mean size), and by at most 0.03."], "outcome": "The top is a saddle that was converged on DFT's forces, with a negative curvature along its mode. DFT relaxations from its two sides gave the structures before and after it. Those could stop at 0.05 eV/Å, so either may be a shelf and no true minimum. The saddle's mode hardly changes the reacting F–Si distance, so it's mainly another motion, such as a turn, a slide or an approach to the slab.", "top_above_the_reactants_eV": {"rev-vdW-DF2": 0.62, "r²SCAN+rVV10": 0.66, "optB88-vdW": 0.64, "RPBE": 0.86, "range": "0.24 eV, 35% of their mean size (0.04 eV without RPBE)"}, "top_above_the_free_molecule_eV": {"rev-vdW-DF2": 0.22, "r²SCAN+rVV10": 0.27, "optB88-vdW": 0.14, "RPBE": 1.07, "range": "0.93 eV, 219% of their mean size (0.13 eV without RPBE)", "signs": "agree"}, "reaction_energy_eV": {"rev-vdW-DF2": -0.54, "r²SCAN+rVV10": -0.44, "optB88-vdW": -0.44, "RPBE": -0.03, "range": "0.51 eV, 141% of their mean size (0.10 eV without RPBE)", "signs": "too near zero to tell"}, "rates": {"about": "By transition-state theory, at kT/h over the highest in free energy of the top and the two sides, with no tunnelling, diffusion or count of equivalent paths. Where two fragments meet, a constant is per site, and is to be multiplied by both coverages. The adsorbate's atoms vibrate harmonically on a rigid slab, with imaginary modes and those under 50 cm⁻¹ raised to that, which understates the entropy of what is loosely bound.", "°C": [200, 300, 400], "forward": {"rev-vdW-DF2_zero_point_change_to_the_top_eV": -0.03, "rev-vdW-DF2_prefactor_over_the_top_at_300_°C_per_s": "6.5e+11", "log10_rate_constant_per_s": {"rev-vdW-DF2": [5.6, 6.7, 7.5], "r²SCAN+rVV10": [5.1, 6.3, 7.1], "optB88-vdW": [5.3, 6.5, 7.3], "RPBE": [3.0, 4.5, 5.6], "range": [2.6, 2.2, 1.9], "range_without_RPBE": [0.5, 0.4, 0.4]}}, "backward": {"rev-vdW-DF2_zero_point_change_to_the_top_eV": 0.01, "rev-vdW-DF2_prefactor_over_the_top_at_300_°C_per_s": "2.4e+12", "log10_rate_constant_per_s": {"rev-vdW-DF2": [0.0, 2.2, 3.7], "r²SCAN+rVV10": [0.5, 2.6, 4.0], "optB88-vdW": [0.8, 2.8, 4.3], "RPBE": [2.8, 4.5, 5.6], "range": [2.8, 2.3, 1.9], "range_without_RPBE": [0.8, 0.6, 0.6]}}, "from_the_gas": {"about": "Of an ideal gas that is trapped at every collision, and then either leaves or takes this step, on 15 sites a nm².", "collisions_per_site_and_s_at_10_Pa": [6500.0, 5900.0, 5500.0], "log10_chance_per_collision": {"rev-vdW-DF2": [-7.0, -6.4, -5.9], "r²SCAN+rVV10": [-7.4, -6.7, -6.2], "optB88-vdW": [-6.1, -5.6, -5.3], "RPBE": [-16.0, -13.8, -12.3], "range": [9.9, 8.2, 7.0], "range_without_RPBE": [1.3, 1.1, 0.9]}}}, "in_rev-vdW-DF2": {"apart": {"SiCl3F*": "no bond to the slab", "SiCl3*": "Si to 1 Nb; Cl to 1 Nb", "F*": "F to 1 Nb and 1 Si"}, "along_the_path": {"before": {"eV_against_the_top_on_the_structures_mesh": -0.51, "parting_F1–Si2_Å": 1.59, "bonded": "no bond to the slab"}, "top": {"eV_against_the_top_on_the_structures_mesh": 0.0, "parting_F1–Si2_Å": 1.73, "bonded": "F to 1 Nb; Si to 1 Si"}, "after": {"eV_against_the_top_on_the_structures_mesh": -0.44, "parting_F1–Si2_Å": 2.89, "bonded": "F to 1 Nb; Si to 1 Si"}}, "at_the_top": {"bonds_to_the_slab_Å": {"F1–Nb(s)": [2.33], "Si2–Si(s)": [2.56]}, "own_bonds_Å": {"F1–Si2": 1.73, "Si2–Cl3": 2.14, "Si2–Cl4": 2.09, "Si2–Cl5": 2.08}, "bader_charge_e": -0.44, "bader_charges_e": {"F1": -0.87, "Si2": 2.57, "Cl3": -0.69, "Cl4": -0.71, "Cl5": -0.73}, "work_function_eV": {"clean": 4.98, "with_it": 5.59}, "d_band_centre_of_the_bonded_atoms_when_clean_eV": 0.64, "largest_move_of_a_slab_atom_Å": 0.15, "wavenumbers_cm-1": "37i 22 42 53 88 102 139 162 212 233 313 382 472 516 562", "structure_Å": "F1 0.00 0.00 1.61; Si2 0.77 -1.33 2.40; Cl3 0.46 -3.43 2.70; Cl4 -0.17 -0.78 4.19; Cl5 2.75 -0.80 2.75; Nb(s) -0.46 -0.04 -0.67; Si(s) 1.15 -2.07 -0.02"}}, "notes": ["SiCl3F* is taken as it lands from the gas, with no full bond from its Si to the slab. A form with one may be much lower, and may be the one in which it lands on another face.", "In RPBE the reactant lies above the free molecule at this structure, so that method's rates here mean little."], "run_times": ["a search for a fragment's poses with the learned potential PET-MAD (92 atoms): 751 s on 16 vCPUs (AMD EPYC).", "a search for a step's saddles with the learned potential PET-MAD (92 atoms): 4,010 s on 16 vCPUs (AMD EPYC).", "rev-vdW-DF2 search for a saddle and its ends in our DFT code, with the learned potential PET-MAD choosing the steps (92 atoms): 1,037 s on 16 vCPUs (AMD EPYC).", "rev-vdW-DF2 relaxation of a slab in our DFT code (87 atoms): 33 s on 16 vCPUs (AMD EPYC).", "rev-vdW-DF2 single point on a slab in our DFT code, with a search for lower electronic states, 3 runs (87 to 92 atoms): 16 to 318 s each on 16 vCPUs (AMD EPYC).", "r²SCAN+rVV10 single point on a slab in our DFT code, with a search for lower electronic states, 2 runs (87 to 92 atoms): 89 to 208 s each on 16 vCPUs (AMD EPYC).", "optB88-vdW single point on a slab in our DFT code, with a search for lower electronic states, 2 runs (87 to 92 atoms): 48 to 70 s each on 16 vCPUs (AMD EPYC).", "RPBE single point on a slab in our DFT code, with a search for lower electronic states, 2 runs (87 to 92 atoms): 24 to 48 s each on 16 vCPUs (AMD EPYC).", "searches for saddles and their ends with a learned potential, and not DFT (92 atoms): 36 s on one shared H100.", "rev-vdW-DF2 force constants of an adsorbate by finite differences in our DFT code (92 atoms): 522 s on 16 vCPUs (AMD EPYC)."]}